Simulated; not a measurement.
{"formula": "Mg7Sb", "space_group": "Fm-3m", "property": "orbital make-up of the electronic states", "method": {"name": "r²SCAN, with Löwdin's projections of the states", "program": "our DFT code", "known_error": "In our tests on 61 crystals, our DFT code and VASP agreed within 0.05 eV on a centre and 1 point on a share nine times in ten, but another choice of orbitals often changes a share by 10 to 60% of itself, and typically moves a centre by 0.1 eV, or by 0.3 for an early metal's d and 0.7 for a metal's p."}, "notes": ["Our DFT code projects the states on free atoms' orbitals, made orthogonal by Löwdin's method, and our own script averages over energy, so counts and shares are approximate.", "A shell's centre is the mean energy of the middle 80% of its filled states, over all its element's atoms, and its marks are the means around their 10% and 90% points. Its count includes its share of the bonds, so a formally empty shell has one too.", "Energies are from the Fermi level, and states are counted down to −17 eV. A shell may have gaps between its marks, so its centre is a mean and needn't be a level. Weight in a distant band can pull a mark far out, and the centre too.", "Densities of states are of both spins, and are converged to about 5%, except beside narrow peaks and in dips. Those at the Fermi level are averaged over about 0.1 eV, so beside a steep edge they take in its tail.", "These states are calculated without spin–orbit coupling, which would split Sb 5p."], "caution": "Some of these results are doubtful; see the notes after them.", "structure": {"cell": {"a": 8.982}, "sites": [["Mg", "4a", 0, 0, 0], ["Mg", "24d", 0, 0.25, 0.25], ["Sb", "4b", 0.5, 0.5, 0.5]], "relaxed_in": "r²SCAN", "starting_structure": "a calculated one from the Alexandria database"}, "values": {"filled_shells": {"Sb 5s": {"electrons_per_atom": 1.9, "centre_eV": -9.58, "lower_mark_eV": -10.2, "upper_mark_eV": -4.2}, "Sb 5p": {"electrons_per_atom": 4.7, "centre_eV": -3.19, "lower_mark_eV": -5.5, "upper_mark_eV": -0.8}}, "states_at_the_fermi_level_per_eV_per_atom": 0.37, "mean_states_per_eV_per_atom_in_ranges_from_the_fermi_level": {"−1.5 to 0 eV": 0.41, "−0.3 to 0 eV": 0.42, "0 to 0.3 eV": 0.33, "0 to 1.5 eV": 0.34}, "shares_at_the_fermi_level_percent": {"Sb 5p": 13, "Sb 5s": 1, "the rest": 86}, "states_at_the_fermi_level_per_eV_per_atom_of_its_element": {"Sb 5s": 0.018, "Sb 5p": 0.39}}, "ground_state": {"method": "r²SCAN", "program": "our DFT code", "energy_above_hull_meV_per_atom": 81, "magnetic_order": "none"}, "notes_on_the_results": {"notes": ["Within 1.5 eV of the Fermi level the density of states, per eV and atom and averaged over about 0.1 eV, is highest (0.49) at the upper end of that range. Within 1.5 eV of the Fermi level it is lowest (0.30) at +1.00 eV.", "The rest of the states lies in shells that aren't named, such as most elements' outer s, or in no orbital, as between the atoms. At the Fermi level it is so large that the named shells are a poor description. Most metals' empty p shells aren't projected on, so their neighbours' counts and shares take in part of that weight.", "The remaining notes are on the crystal's structure and ground state.", "Learned potentials relaxed some other structures of this formula and put them higher, and DFT didn't calculate them, so one may still be lower."]}, "run_times": {"this_property": ["Our DFT code, r²SCAN single point with density of states (8 atoms, 7×7×7 k-mesh, 13×13×13 k-mesh for the density of states): 17 s on 4 vCPUs (AMD EPYC)."]}}